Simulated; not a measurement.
{"formula": "BiInAl2Se6", "space_group": "C2/c", "property": "electric field gradients and quadrupole couplings", "method": {"name": "r²SCAN+rVV10", "program": "dft", "known_error": "In our tests on 74 crystals, 83 quadrupole couplings of various elements lay typically 10% from the measured ones, and within 25% four times in five, though small ones can be far off."}, "notes": ["The gradients are for atoms at rest. Vzz is the tensor's principal value of largest size. A coupling is the size of eQVzz/h, for the isotope's tabulated quadrupole moment Q (Stone, IAEA, INDC(NDS)-0833, 2021, and for Bi arXiv:2503.19488). A site's number counts its element's sites in the structure's order. The gradients are calculated with harder PAW data than usual, which can change the gradients at elements other than Bi by about a tenth.", "Spin–orbit coupling is left out, which can move the gradients at and beside Bi and In. In our tests it moved some heavy elements' by next to nothing, and Bi's in Bi₂Se₃ by over half."], "caution": "Some of these results are doubtful; see the notes after them.", "structure": {"cell": {"a": 12.865, "b": 12.206, "c": 6.841, "beta": 101.76}, "sites": [["Bi", "4e", 0, 0.1012, 0.25], ["In", "4e", 0, 0.7186, 0.25], ["Al", "8f", 0.1868, 0.4138, 0.2966], ["Se", "8f", 0.1224, 0.0978, 0.655], ["Se", "8f", 0.1321, 0.2537, 0.1039], ["Se", "8f", 0.1387, 0.4205, 0.6169]], "relaxed_in": "r²SCAN+rVV10", "starting_structure": "a calculated one from the Alexandria database"}, "values": {"sites": {"Bi": {"Vzz_1e21_V_per_m2": -4.35, "asymmetry": 0.98, "isotope": "209Bi", "quadrupole_coupling_size_MHz": 44.4, "highest_NQR_line_MHz": 6.79}, "In": {"Vzz_1e21_V_per_m2": -11.0, "asymmetry": 0.21, "isotope": "115In", "quadrupole_coupling_size_MHz": 204, "highest_NQR_line_MHz": 34.0}, "Al": {"Vzz_1e21_V_per_m2": -0.56, "asymmetry": 0.74, "isotope": "27Al", "quadrupole_coupling_size_MHz": 1.97, "highest_NQR_line_MHz": 0.544}, "Se1": {"Vzz_1e21_V_per_m2": 8.12, "asymmetry": 0.41}, "Se2": {"Vzz_1e21_V_per_m2": -18.7, "asymmetry": 0.23}, "Se3": {"Vzz_1e21_V_per_m2": -26.2, "asymmetry": 0.14}}}, "ground_state": {"method": "r²SCAN+rVV10", "program": "dft", "energy_above_hull_meV_per_atom": 56, "magnetic_order": "none"}, "notes_on_the_results": {"notes": ["By Löwdin's projections, Bi's p orbital along the axis of Vzz holds 0.75 electrons, and the two across it 0.75 each on average. These counts move charge from anions to cations, so they compare only between sites with like neighbours, and to about 0.03 electron. In our tests an imbalance of under 0.2 electron followed the gradient poorly.", "Where the asymmetry is near 1, Vzz's sign and axis say little.", "The remaining notes are on the crystal's structure and ground state.", "Spin–orbit coupling narrows the gap in r²SCAN+rVV10 little, if at all. In our tests on such compounds of Pb, Bi or Po, that gap was typically 20 to 30% narrower than HSE06's, which may itself be too wide."]}, "run_times": {"this_property": ["r²SCAN+rVV10 single point with electric field gradients (20 atoms, 75 k-points, 800 eV cutoff): 49 s on 16 vCPUs (AMD EPYC).", "r²SCAN+rVV10 single point (20 atoms, 75 k-points): 25 s on 16 vCPUs (AMD EPYC).", "Together these used 20 vCPU-minutes."]}}